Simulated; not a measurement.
{"formula": "CaY4Sb5", "space_group": "Immm", "property": "Mössbauer parameters", "of": {"nucleus": "121Sb"}, "method": {"name": "r²SCAN+rVV10", "program": "dft", "known_error": "In our tests its isomer shifts missed 16 measured ones by 0.5 mm/s on average, and its quadrupole couplings missed 83 measured ones of various elements, three of them Sb's, by 10% in the median."}, "notes": ["The parameters are for atoms at rest. Velocities are for the γ ray of 37.13 keV. The coupling is eQVzz, for the ground level's tabulated quadrupole moment Q of −543 mb (Stone, IAEA, INDC(NDS)-0833, 2021). A site's number counts its element's sites in the structure's order.", "The isomer shift is against InSb, from the density at the nucleus by a straight line that is fitted to the measured shifts of 16 sites. In our tests that line put InSb itself at +0.47 mm/s, and not at zero. How well it ranks similar crystals hasn't been tested.", "Spin–orbit coupling is left out, which can move the gradients at and beside Sb. In our tests it moved some heavy elements' by next to nothing, and Bi's in Bi₂Se₃ by over half.", "Where the asymmetry is near 1, the signs and Vzz's axis say little."], "values": {"sites": {"Sb1": {"isomer_shift_mm_per_s": 1.23, "quadrupole_coupling_mm_per_s": 0.81, "Vzz_1e21_V_per_m2": -1.85, "asymmetry": 0.24, "Vzz_axis": "along b (towards a neighbouring Ca)"}, "Sb2": {"isomer_shift_mm_per_s": 1.13, "quadrupole_coupling_mm_per_s": 0.62, "Vzz_1e21_V_per_m2": -1.42, "asymmetry": 0.74, "Vzz_axis": "along c"}, "Sb3": {"isomer_shift_mm_per_s": 1.23, "quadrupole_coupling_mm_per_s": -0.63, "Vzz_1e21_V_per_m2": 1.44, "asymmetry": 0.88, "Vzz_axis": "along c"}}, "mean_isomer_shift_mm_per_s": 1.19}, "structure": {"cell": {"a": 4.388, "b": 6.206, "c": 22.042}, "sites": [["Ca", "2a", 0, 0, 0], ["Y", "4i", 0, 0, 0.2005], ["Y", "4i", 0, 0, 0.4014], ["Sb", "2d", 0.5, 0, 0.5], ["Sb", "4j", 0.5, 0, 0.1039], ["Sb", "4j", 0.5, 0, 0.3006]], "relaxed_in": "r²SCAN+rVV10", "starting_structure": "a calculated one from the Alexandria database"}, "ground_state": {"method": "r²SCAN+rVV10", "program": "dft", "energy_above_hull_meV_per_atom": 34, "magnetic_order": "none"}, "notes_on_the_results": {"notes": ["By Löwdin's projections, Sb1's valence shell holds 1.55 s and 4.03 p electrons, of which the p orbital along the axis of Vzz holds 1.37 electrons, and the two across it 1.33 each on average; Sb2's valence shell holds 1.56 s and 4.01 p electrons, of which the p orbital along the axis of Vzz holds 1.35 electrons, and the two across it 1.33 each on average; Sb3's valence shell holds 1.55 s and 3.98 p electrons, of which the p orbital along the axis of Vzz holds 1.32 electrons, and the two across it 1.33 each on average. These counts move charge from anions to cations, so they compare only between sites with like neighbours, and to about 0.03 electron. In our tests an imbalance of under 0.2 electron followed the gradient poorly. In a few test crystals an s electron was worth about −19 mm/s of shift, and a p electron +1."]}, "run_times": {"this_property": ["r²SCAN+rVV10 single point with electric field gradients, 2 runs (10 atoms): 17 s (640 k-points) and 27 s (1,620 k-points) on 16 vCPUs (AMD EPYC).", "r²SCAN+rVV10 single point (10 atoms, 336 k-points): 16 s on 16 vCPUs (AMD EPYC).", "Together these used 16 vCPU-minutes."]}}